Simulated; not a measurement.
{"formula": "Y2Sc4Au3C3", "space_group": "C2/c", "property": "magnetic ground state among collinear orders", "method": {"name": "r²SCAN", "program": "dft", "known_error": "On metals with no moment on V to Ni or in an f shell in our tests, it told rightly whether a magnet has a net moment or is an antiferromagnet in 4 of 7, gave moments to 7 of 18 that have no magnetic order, and made weak magnets' moments several times too large. Its competing phases and elements may have used any of our builds. Put on one zero, their energies agreed within 0.13 meV per atom in nine of ten, but about one magnetic run in fifty ended in another state."}, "notes": ["The moments are spins alone, and a site's is that within a sphere whose radius is about 0.4 of its atom's shortest bond.", "A label such as Sc1 counts that element's sites, in the structure's order.", "The values with spin–orbit coupling rest on a further run, with no atom moved and the spins started along c. All the others leave it out.", "The polarisation is averaged over about 0.1 eV."], "caution": "Some of these results are doubtful; see the notes after them.", "values": {"magnetic_order": "ferromagnetic", "kind_of_order_is_decided_in_this_method": false, "net_moment_μB_per_formula_unit": 1.28, "magnetisation_T": 0.07, "site_moments_μB": {"Y": 0.04, "Sc1": 0.08, "Sc2": 0.08}, "spin_polarisation_at_fermi_level_percent": 31, "with_spin_orbit": {"net_spin_moment_μB_per_formula_unit": 1.37}, "without_it_on_the_same_k_points": {"net_spin_moment_μB_per_formula_unit": 1.61}, "list_of_orders": [{"order": "parallel spins", "energy_meV_per_magnetic_atom": 0}, {"order": "no moments", "energy_meV_per_magnetic_atom": 5.2}]}, "structure": {"cell": {"a": 10.363, "b": 5.969, "c": 14.148, "beta": 104.2}, "sites": [["Y", "8f", 0.0447, 0.0813, 0.8901], ["Sc", "8f", 0.1119, 0.4118, 0.083], ["Sc", "8f", 0.2254, 0.4184, 0.4171], ["Au", "4e", 0, 0.4756, 0.25], ["Au", "8f", 0.2177, 0.1321, 0.2503], ["C", "4c", 0.25, 0.25, 0], ["C", "8f", 0.0845, 0.2561, 0.4991]], "relaxed_in": "r²SCAN", "starting_structure": "a calculated one from the Open Quantum Materials Database"}, "ground_state": {"method": "r²SCAN", "program": "dft", "energy_above_hull_meV_per_atom": 51}, "notes_on_the_results": {"notes": ["By their coarse meshes of k-points, the list's energies can be several meV off.", "The magnetic order is undecided, since the lowest states are too close to rank with confidence. One of them has no moments, and the values are for another. DFT often gives a metal weak moments that the real one lacks, so this one's may not be real.", "No state is clearly lower than this one, of those found from eight collinear starts. The list's distances and energies, per Y or Sc atom, are from rougher runs with fewer k-points, on the structure relaxed from parallel spins. With the two compared states relaxed and with the full k-points, the best other state lies 3.7 meV per Y or Sc atom higher. One rougher run, whose opposed spins are slight within the atomic spheres, ended 3.2 meV per Y or Sc atom above parallel spins, and isn't counted among the other states."]}}